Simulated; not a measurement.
{"material": "amorphous Al₄₁Si₃₂Ba₂₇ oxynitride with 19% N", "nominal_atomic_percent": {"Al": 17.14, "Ba": 11.28, "N": 11.06, "O": 47.15, "Si": 13.37}, "how_its_cells_were_made": "The learned potential PET-MAD-S 1.6 cooled 6 melts of about 99 atoms (starting temperature 4000 to 4300 K) at 88 to 95 K/ps, with its pressure corrected to DFT's, to 45% of their starting temperature, and then to 300 K in a few ps. VASP, in r²SCAN+rVV10 without spin, then relaxed each glass's atoms and volume at 0 K. Springs kept the hot anions from pairing. So fast a quench leaves more disorder than a real glass has, and the composition may really crystallise or unmix.", "cell": "Number 6 of 6. One cell's values scatter about the glass's.", "atoms_in_the_cell": {"Al": 17, "Ba": 11, "N": 11, "O": 48, "Si": 14}, "structure": {"method": "A learned potential's quench, last relaxed in r²SCAN+rVV10 by our DFT code.", "cubic_cell_side_angstrom": 11.381, "positions_angstrom": {"Al": [[1.47, 5.59, 6.71], [5.1, 2.96, 4.86], [4.28, 8.58, 3.94], [6.21, 0.88, 2.47], [0.29, 9.98, 1.11], [8.25, 7.53, 0.25], [2.2, 4.24, 9.44], [4.73, 2.25, 9.38], [1.49, 1.4, 1.46], [6.01, 9.2, 1.59], [3.03, 4.02, 2.52], [8.27, 10.4, 3.23], [2.16, 2.74, 6.45], [4.34, 0.29, 0.38], [10.36, 5.72, 4.67], [7.9, 4.6, 6.34], [11.0, 11.35, 3.59]], "Ba": [[7.37, 7.61, 4.95], [11.22, 5.23, 1.08], [8.9, 0.97, 0.03], [0.74, 8.71, 6.17], [5.95, 10.06, 8.88], [8.46, 3.17, 3.37], [9.65, 6.41, 8.48], [4.53, 6.46, 0.38], [2.75, 0.24, 4.3], [10.2, 0.22, 7.15], [4.92, 5.17, 7.53]], "N": [[10.84, 4.48, 3.48], [6.72, 3.2, 5.79], [6.12, 0.4, 6.76], [2.47, 8.73, 4.07], [10.35, 2.05, 9.17], [1.59, 2.88, 2.58], [4.33, 4.29, 3.83], [9.99, 9.94, 2.88], [5.25, 1.72, 11.03], [2.6, 6.12, 2.83], [0.54, 8.19, 1.96]], "O": [[6.31, 4.27, 0.11], [3.81, 3.7, 9.45], [8.18, 3.6, 9.72], [4.58, 8.47, 2.21], [11.27, 6.03, 6.17], [1.58, 10.48, 0.06], [3.94, 3.9, 1.01], [8.3, 5.88, 11.01], [8.46, 10.64, 9.49], [7.7, 10.62, 4.91], [10.67, 1.74, 3.65], [7.92, 0.58, 2.51], [0.99, 3.03, 5.24], [1.7, 1.64, 9.61], [5.59, 0.96, 4.15], [0.69, 3.89, 10.26], [9.03, 8.15, 10.21], [8.65, 5.35, 4.94], [5.62, 10.96, 1.43], [0.77, 11.33, 2.26], [8.85, 3.61, 0.87], [7.3, 6.04, 7.15], [6.0, 2.55, 2.08], [4.27, 7.35, 8.91], [0.17, 1.73, 0.28], [8.2, 1.78, 7.71], [2.07, 10.49, 8.78], [5.94, 2.76, 8.26], [9.25, 4.05, 7.39], [0.28, 10.93, 5.12], [3.17, 0.9, 1.48], [3.97, 0.86, 8.64], [1.86, 4.11, 7.64], [4.0, 10.3, 10.66], [9.32, 7.48, 1.65], [6.63, 8.23, 0.27], [2.81, 5.75, 5.63], [7.22, 9.1, 2.8], [1.76, 6.93, 7.88], [10.51, 9.3, 8.44], [3.77, 2.51, 5.89], [2.42, 5.84, 10.12], [10.27, 7.46, 4.13], [1.76, 1.12, 7.08], [10.39, 10.09, 11.21], [2.19, 8.32, 10.18], [4.81, 6.97, 4.54], [5.13, 9.86, 4.91]], "Si": [[9.66, 9.59, 9.81], [7.93, 4.32, 11.16], [5.3, 3.06, 0.69], [2.4, 0.69, 8.49], [0.29, 2.3, 10.15], [6.16, 11.13, 5.25], [10.32, 8.27, 2.69], [2.7, 7.14, 9.19], [9.07, 2.91, 8.54], [3.67, 5.8, 4.25], [2.46, 9.9, 10.28], [0.34, 3.08, 3.74], [1.88, 7.7, 2.91], [6.67, 1.97, 7.05]]}}, "density": {"method": "The volume that VASP's r²SCAN+rVV10 gave after the learned potential's quench.", "known_error": "It was 4% from the measured density (root mean square) in 45 oxide glasses and dense films.", "g_per_cm3": 3.7}, "thermal_conductivity": {"method": "Calculated by the harmonic theory of Allen and Feldman, in r²SCAN+rVV10 without spin, by our plane-wave PAW DFT code. That relaxed the cell's atoms again at its volume, to 0.003 eV/Å, and found its force constants by perturbation theory, at 500 eV and Γ. They were interpolated to 4×4×4 wavevectors, with the long-ranged forces of the Born charges. A mode's diffusivity sums its couplings to the others by the heat flux, and we gave that sum's delta function a Gaussian's standard deviation of 1.3 meV, which is four spacings of the lower half of the modes. The modes have Bose–Einstein statistics, and the structure is frozen at every temperature. Anharmonicity, the long free paths of sound waves, any electrons' heat and a film's interfaces are left out.", "known_error": "It usually reads low, and it failed its check on films. For about 55 bulk oxide glasses at room temperature, it gave a median 0.8 of the measured value, and 0.65 to 1.1 for eight in ten. About a quarter of those were measured as diffusivities, which we multiplied by our own heat capacities. For 19 oxide and nitride films the median was 0.8 too, but that range was 0.5 to 1.6, and it predicted the changes between one laboratory's films no better than assuming none. In–Zn and In–Ga–Zn oxides read 0.45 to 0.75, and no oxide of Hf or Zr could be checked. Other temperatures are nearly unchecked, and the cold values can be much lower still, as Si₃N₄'s was at 100 K.", "at_300_k_w_per_m_k": 0.765, "along_x_y_and_z_at_300_k_w_per_m_k": [0.725, 0.885, 0.684], "by_temperature_w_per_m_k": {"100 K": 0.381, "150 K": 0.531, "200 K": 0.636, "250 K": 0.71, "300 K": 0.765, "400 K": 0.836, "500 K": 0.877, "600 K": 0.904}}, "dielectric_response": {"method": "Perturbation theory in r²SCAN+rVV10 by our DFT code, on a shifted 2×2×2 mesh, with the ions' part from the harmonic modes at Γ. One soft mode can dominate that part in a cell.", "known_error": "These weren't themselves checked against measurements. In 356 oxide cells both constants were a median 2% above those of a method in VASP, whose static constant erred by about 25% against measured oxides. That one was 1.6 to 1.8 times too high for five of nine films with much La or Zr, and only 0.4 to 0.6 of the four highest measured constants, those of Nb₂O₅, SrTa₂O₆, LaLuO₃ and a bismuth borate.", "electronic_dielectric_constant": 2.98, "static_dielectric_constant": 10.6, "mean_born_charges_e": {"Al": 2.62, "Ba": 2.63, "N": -2.2, "O": -1.9, "Si": 3.0}}, "run_times": ["r²SCAN+rVV10 relaxation, perturbation theory with a field and Allen–Feldman sums in our DFT code (101 atoms): 505 s on 16 vCPUs (AMD EPYC)."]}